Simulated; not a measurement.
{"formula": "CaAgF6", "space_group": "P-1", "property": "relaxed structure and formation energy", "method": {"name": "r²SCAN", "program": "dft", "known_error": "On oxides and halides in our tests, it missed measured formation enthalpies by 0.07 eV per atom and volumes by 1% on average. Its competing phases and elements may have used any of our builds. Put on one zero, their energies agreed within 0.13 meV per atom in nine of ten, but about one magnetic run in fifty ended in another state."}, "notes": ["A learned potential took the relaxation's first steps, and DFT finished it. No distortion of lower symmetry was looked for, except any that an order of spins or orbitals brings, so the crystal may be unstable against one.", "The hull is built from a list of measured and predicted phases of these elements, in the same method. Most of those were relaxed by a learned potential and then loosely by DFT, which in a few left the potential's cell as it was.", "In our tests the cohesive energies of 22 transition metals missed by 0.4 eV per atom on average, and a compound carries its elements' errors in proportion.", "A label such as F1 counts that element's sites, in the structure's order.", "The formation energy is relative to fcc Ag, fcc Ca and F₂ molecules.", "Our list of phases has no other structure of this formula, so none was compared.", "Its gap is called direct or indirect in the zone of the magnetic cell, which is twice as large as the crystal's primitive cell and folds its bands.", "r²SCAN can choose the wrong magnetic order, or give one to a crystal that really has none."], "caution": "Some of these results are doubtful; see the notes after them.", "values": {"formation_energy_eV_per_atom": -2.168, "energy_above_hull_meV_per_atom": 37, "cohesive_energy_eV_per_atom": 3.45, "band_gap_eV": 0.9, "gap_is_direct": false, "least_direct_gap_eV": 0.98, "density_g_per_cm3": 3.93, "volume_Å3_per_atom": 13.84, "magnetic_order": "antiferromagnetic", "kind_of_order_is_decided_in_this_method": true, "net_moment_μB_per_formula_unit": 0.0, "dimensions_of_bonding": 3, "is_polar": false, "nearest_neighbours_Å": {"Ag–F": 1.91, "Ca–F": 2.27}, "neighbours": {"Ag": "6 F (2 at 1.91, 2 at 1.93 and 2 at 2.13 Å) [AgF₆ octahedron, uneven bonds, angles 78 to 102°]", "Ca": "8 F at 2.27 to 2.48 Å", "F1": "1 Ag at 2.13 Å and 2 Ca at 2.42 and 2.48 Å", "F2": "1 Ag at 1.93 Å and 1 Ca at 2.27 Å", "F3": "1 Ag at 1.91 Å and 1 Ca at 2.39 Å"}, "shortest_distances_of_other_pairs_Å": {"Ag–Ca": 3.57}, "lowest_mixture_of_other_formulas": [{"formula": "CaAg2F8", "space_group": "P4/mcc", "share_of_atoms": 0.688, "formation_energy_eV_per_atom": -2.041, "structure_is_by_analogy": true}, {"formula": "CaF2", "space_group": "Fm-3m", "share_of_atoms": 0.188, "formation_energy_eV_per_atom": -4.245, "structure_is_from": "the Materials Project"}, {"formula": "F2", "space_group": "C2/c", "share_of_atoms": 0.125, "formation_energy_eV_per_atom": -0.048, "structure_is_from": "the Materials Project"}], "energy_above_that_mixture_meV_per_atom": 37}, "structure": {"cell": {"a": 4.275, "b": 5.257, "c": 5.612, "alpha": 73.69, "beta": 66.84, "gamma": 78.31}, "sites": [["Ag", "1a", 0, 0, 0], ["Ca", "1h", 0.5, 0.5, 0.5], ["F", "2i", 0.0388, 0.7074, 0.3412], ["F", "2i", 0.3391, 0.8194, 0.7379], ["F", "2i", 0.3134, 0.2411, 0.9462]], "relaxed_in": "r²SCAN", "before_relaxation": {"source": "a calculated one from the Alexandria database", "space_group": "P-1", "cell": {"a": 4.362, "b": 5.038, "c": 5.671, "alpha": 76.24, "beta": 70.27, "gamma": 83.89}, "sites": [["Ag", "1a", 0, 0, 0], ["Ca", "1h", 0.5, 0.5, 0.5], ["F", "2i", 0.0437, 0.6846, 0.336], ["F", "2i", 0.3153, 0.8459, 0.7207], ["F", "2i", 0.3254, 0.2634, 0.9503]]}}, "notes_on_the_results": {"notes": ["Through its 6 F, Ag shares edges with 2 Ca, and corners with 4 Ca. Through its 8 F, Ca shares edges with 2 Ag and 2 Ca, and corners with 4 Ag.", "Without a U, the gap in r²SCAN of a compound with moments on an open d shell can be several times too narrow."]}, "run_times": {"relaxation_and_ground_state": ["The learned potential PET-MAD, first guess at the structure, which DFT may not use (8 atoms): 15 s on 4 vCPUs (AMD EPYC).", "r²SCAN single point, 3 runs (8 atoms): from 8 s (175 k-points, light settings) to 14 s (96 k-points, spin-polarised) on 4 vCPUs (AMD EPYC), summing to 35 s.", "r²SCAN single point, 15 runs (spin-polarised): from 6 s (8 atoms, 192 k-points, light settings) to 16 s (16 atoms, 180 k-points) on 16 vCPUs (AMD EPYC), summing to 2.3 min.", "r²SCAN relaxation, 3 runs (spin-polarised): from 10 s (8 atoms, 175 k-points, 2 steps) to 22 s (8 atoms, 196 k-points, 10 steps) on 16 vCPUs (AMD EPYC), summing to 50 s.", "r²SCAN single point with band energies, 2 runs (16 atoms, 180 k-points, spin-polarised): 28 s (bands at 331 k-points) and 28 s (bands at 141 k-points) on 16 vCPUs (AMD EPYC).", "Together these used 68 vCPU-minutes."]}}